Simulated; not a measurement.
{"formula": "La2GeBi", "space_group": "Cmcm", "property": "optical response and colour of a metal", "method": {"name": "r²SCAN+rVV10", "program": "dft", "known_error": "In our tests on 21 metals, its reflectance near 633 nm missed the measured one by 4 percentage points in the median, but by 19 to 28 in copper, TiN and AuAl₂, and in an earlier test by 38 in VN."}, "notes": ["The spectrum is that of independent particles, without local fields or spin–orbit coupling. The free electrons' damping isn't calculated, but taken as 0.1 eV. The transitions between bands are smeared by 0.1 eV, and their lifetimes, which would smooth peaks and dips, are left out.", "A reflectance is a flat surface's at normal incidence, and the colour is that of its mirror reflection in daylight. They and ε are means over polarisations. The film is free-standing and has that mean ε, and the sunlight is AM1.5G. The sphere is far smaller than the wavelength, and a value for a range is a mean over photon energy.", "r²SCAN+rVV10 misplaces the f levels of La, so the transitions from or to them are unreliable.", "The lowest plasmon is taken as the first energy at which ε₁ rises through zero with an ε₂ under 2, or under 5 if that zero is sharp. The strongest peak of energy loss can lie far higher. Over 8 eV ε₁ often grazes zero, so the plasmon can be many eV wide, and another zero could have counted. Its energy hasn't been tested against measurement."], "structure": {"cell": {"a": 4.69, "b": 24.689, "c": 4.398}, "sites": [["La", "4c", 0, 0.0595, 0.25], ["La", "4c", 0, 0.3214, 0.25], ["Ge", "4c", 0, 0.4612, 0.25], ["Bi", "4c", 0, 0.1885, 0.25]], "relaxed_in": "r²SCAN+rVV10", "starting_structure": "a calculated one from the Alexandria database"}, "values": {"unscreened_plasma_energy_of_free_electrons_eV": 2.25, "least_unscreened_plasma_energy_over_polarisations_eV": 1.79, "polarisation_of_plasmon_and_onset": "along c", "lowest_plasmon_eV": 12.93, "interband_onset_eV": null, "reflectance_percent": {"450 nm": 42, "550 nm": 41, "633 nm": 42, "650 nm": 43}, "permittivity_at_633_nm": {"ε1": 7.5, "ε2": 14}, "interband_ε2": {"0.5 eV": 20, "0.75 eV": 18, "1 eV": 16, "1.25 eV": 11, "1.5 eV": 12, "2 eV": 14, "3 eV": 13, "5 eV": 9.7}, "colour_CIELAB": {"L*": 70, "a*": 1, "b*": -1, "C*": 2}, "sunlight_absorbed_by_an_opaque_piece_percent": 57, "daylight_through_a_10_nm_film_percent": 33, "width_of_hyperbolic_range_eV": 0.0, "absorption_of_a_small_sphere_in_water_um2_per_um3": {"400 to 700 nm": 13, "700 to 1350 nm": 5.5}, "mean_interband_ε2_from_800_to_2500_nm": 15}, "ground_state": {"method": "r²SCAN+rVV10", "program": "dft", "energy_above_hull_meV_per_atom": 99, "magnetic_order": "none"}, "notes_on_the_results": {"notes": ["The free electrons' plasma energy is 2.25 eV (1.8 along a, 1.9 along b and 2.9 along c). The plasmon is given for light polarised along c, where the crystal conducts best. That polarisation's ε₁ first rises through zero at 0.61 eV, but with an ε₂ of 19 that is too damped to count as a plasmon. The lowest zero that is sharp, or has little loss, is the plasmon at 12.93 eV.", "Up to 8 eV, the mean ε₂ of the transitions between bands has a local peak of 15 at 1.8 eV. For light polarised along c, the ε₂ of the transitions between bands is already over 1 at 0.3 eV, the lowest energy that is looked at, so no onset is given. A clear window, in which it stays under 1 just above the plasmon, is looked for only where the plasmon lies under 5 eV.", "At 633 nm, depending on the polarisation, it reflects 38% along a, 45% along b and 44% along c, a contrast of 7 points.", "The absorption of a small sphere of it in water has no strong, clear peak between 0.5 and 5 eV, but rises to 49 μm² per μm³ by 5 eV. The sphere's plasmon needs ε₁ near −3.5 and a small ε₂.", "From 3.56 eV to 4.73 eV, ε₁ is negative for one polarisation and positive for another, and that is the widest of several such stretches. But to count as hyperbolic it has to be larger in size than ε₂ in both, and no such range is 0.05 eV wide. Within that stretch it comes nearest at 4.13 eV, where ε is 1.1 + 9.2i along a, −1.0 + 8.9i along b and −0.52 + 9.7i along c."]}, "run_times": {"this_property": ["r²SCAN+rVV10 single point with independent-particle optics (8 atoms, 270 k-points, 169 bands, k·p interpolation between the k-points): 2.5 min on 4 vCPUs (AMD EPYC)."]}}